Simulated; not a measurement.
{"formula": "Ba3Zn2As4", "space_group": "C2/m", "property": "vacancy", "of": {"defect": "As vacancy", "site": ["As", "4i", 0.4887, 0, 0.3198], "charge": 0}, "method": {"name": "r²SCAN+rVV10 supercell, relaxed in a fixed cell", "program": "dft", "known_error": "In 25 pure metals the vacancy's energy was 0.3 eV from the measured one on average and up to 1.1 eV off; no alloy or metallic compound was checked, and of magnetic compounds only two oxides, whose O vacancies were 0.3 and 0.9 eV too high."}, "notes": ["It is in a supercell of 72 atoms that repeats every 11.5 Å.", "In the compound the chemical potential of As is at most its element's, and wherever it is lower, the vacancy costs less by as much.", "An element's sites are numbered in the order in which the structure lists them."], "caution": "The crystal's structure or ground state is in some doubt; see the notes after the results.", "values": {"formation_energy_with_its_atom_put_in_its_element_eV": 1.67, "the_same_with_no_atom_moved_eV": 2.01, "element_as": "grey As (space group R-3m)", "change_of_net_moment_muB": 0.0}, "structure": {"cell": {"a": 16.849, "b": 4.467, "c": 7.201, "beta": 113.36}, "sites": [["Ba", "2a", 0, 0, 0], ["Ba", "4i", 0.1444, 0, 0.5835], ["Zn", "4i", 0.3297, 0, 0.0395], ["As", "4i", 0.2062, 0, 0.1625], ["As", "4i", 0.4887, 0, 0.3198]], "relaxed_in": "r²SCAN+rVV10", "starting_structure": "a measured one from the Crystallography Open Database"}, "ground_state": {"method": "r²SCAN+rVV10", "program": "dft", "energy_above_hull_meV_per_atom": 3, "magnetic_order": "none"}, "notes_on_the_results": {"notes": ["Of the sites that DFT relaxed, the cheapest is As2. The energy with no atom moved is rough, since it adds the gain by relaxing as found on the relaxation's coarser k-points.", "Relaxing moves the nearest atoms: 1 As by 0.24 Å inwards; 1 Zn by 0.38 Å outwards.", "The final run's finer k-points lowered the vacancy's energy by 0.14 eV, which is included. A learned potential (PET-OMat) gave DFT its first guesses, and found no other low minimum by pushing the atoms around this vacancy. From the undistorted crystal, DFT reached the same energy. Also relaxed: As1, 1.03 eV higher (its largest move is Zn's 0.45 Å). That comparison is only on the relaxation's coarser k-points.", "The remaining notes are on the crystal's structure and ground state.", "The ground state's bands, in r²SCAN+rVV10, touch or overlap only slightly, and that functional can close a real gap."]}, "run_times": {"this_property": ["The learned potential PET-OMat, relaxations of a supercell with a vacancy (71 atoms, 2 defect positions): 24 s on 16 vCPUs (AMD EPYC).", "r²SCAN+rVV10 relaxation in a fixed cell, 5 runs (8 k-points): from 56 s to 68 s (both of those: 71 atoms, 5 steps) on 16 vCPUs (AMD EPYC), summing to 5.1 min.", "r²SCAN+rVV10 single point, 12 runs: from 10 s (9 atoms, 240 k-points) to 4.9 min (71 atoms, 8 k-points, spin-polarised) on 16 vCPUs (AMD EPYC), summing to 19 min.", "r²SCAN+rVV10 single point (9 atoms, 64 k-points): 10 s on 4 vCPUs (AMD EPYC).", "Together these used 6.7 vCPU-hours.", "Its runs, timed or not, include those on the perfect crystal, but not any shared ones behind its element's energy."]}}